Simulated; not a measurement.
{"formula": "TlInTe2", "space_group": "I4/mcm", "property": "formation and cohesive energy", "units": {"formation energy": "eV per atom", "cohesive energy": "eV per atom"}, "notes": ["The measured volume is a single paper's, mostly at room temperature, and other papers' can differ from it by 1 or 2%.", "These energies are for 0 K, without zero-point motion, and without spin–orbit coupling unless their method names it.", "The starting structure is a measured one from the Crystallography Open Database, with 8 atoms in the primitive cell.", "A method without structure_from relaxed the crystal itself. Its time sums all of its runs on this crystal, with any search of magnetic orders. A method with structure_from starts from that ground state, whose runs its time leaves out, and so does one with relaxed_again_from, which then relaxes the crystal by its own method. Runs on elements and free atoms, which many crystals share, are mostly left out too. Machines differ, so like runs' times can differ severalfold. K-points are counted before symmetry."], "calculated": {"the local density approximation": [{"method": "LDA", "program": "our DFT code", "notes": ["Its PAW files were made for PBE, and in tests two programs' LDA formation energies typically differed by 0.01 eV per atom, and by 0.02 in oxides."], "values": {"formation energy": -0.311}, "volume_above_measured_percent": -6.3, "vCPU_hours": 0.19, "longest_run": "Our DFT code, LDA relaxation (8 atoms, 192 k-points, 4 steps): 33 s on 4 vCPUs (Intel Xeon)"}], "GGAs": [{"method": "AM05", "program": "VASP 6.6.1", "values": {"formation energy": -0.336}, "volume_above_measured_percent": 0.2}, {"method": "BLYP", "program": "our DFT code", "values": {"formation energy": -0.411}, "volume_above_measured_percent": 22.8, "vCPU_hours": 0.1, "longest_run": "Our DFT code, BLYP relaxation (8 atoms, 4×4×4 k-mesh, 8 steps): 40 s on 4 vCPUs (Intel Xeon)"}, {"method": "PBE", "program": "VASP 6.6.1", "values": {"formation energy": -0.366}, "volume_above_measured_percent": 7.5}, {"method": "PBE", "program": "our DFT code", "values": {"formation energy": -0.368}, "volume_above_measured_percent": 7.5, "vCPU_hours": 0.11, "longest_run": "Our DFT code, PBE relaxation (8 atoms, 144 k-points, 4 steps): 31 s on 4 vCPUs (Intel Xeon)"}, {"method": "PBEsol", "program": "our DFT code", "values": {"formation energy": -0.326}, "volume_above_measured_percent": -2.5, "vCPU_hours": 0.15, "longest_run": "Our DFT code, PBEsol relaxation (8 atoms, 192 k-points, 4 steps): 34 s on 4 vCPUs (Intel Xeon)"}, {"method": "PBEsol", "program": "VASP 6.6.1", "values": {"formation energy": -0.325}, "volume_above_measured_percent": -2.5}, {"method": "revPBE", "program": "our DFT code", "values": {"formation energy": -0.393}, "volume_above_measured_percent": 14.2, "vCPU_hours": 0.11, "longest_run": "Our DFT code, revPBE relaxation (8 atoms, 4×4×4 k-mesh, 8 steps): 39 s on 4 vCPUs (Intel Xeon)"}, {"method": "RPBE", "program": "our DFT code", "values": {"formation energy": -0.392}, "volume_above_measured_percent": 17.3, "vCPU_hours": 0.1, "longest_run": "Our DFT code, RPBE relaxation (8 atoms, 4×4×4 k-mesh, 8 steps): 38 s on 4 vCPUs (Intel Xeon)"}], "GGAs with dispersion forces": [{"method": "BEEF-vdW", "program": "VASP 6.6.1", "values": {"formation energy": -0.391}, "volume_above_measured_percent": 11.6}, {"method": "optB86b-vdW", "program": "VASP 6.6.1", "values": {"formation energy": -0.358}, "volume_above_measured_percent": 1.6}, {"method": "optB88-vdW", "program": "VASP 6.6.1", "values": {"formation energy": -0.375}, "volume_above_measured_percent": 5.1}, {"method": "rev-vdW-DF2", "program": "VASP 6.6.1", "values": {"formation energy": -0.358}, "volume_above_measured_percent": 2.9}, {"method": "rVV10", "program": "VASP 6.6.1", "values": {"formation energy": -0.343}, "volume_above_measured_percent": 6.7}, {"method": "vdW-DF-cx", "program": "VASP 6.6.1", "values": {"formation energy": -0.345}, "volume_above_measured_percent": -1.4}, {"method": "vdW-DF2", "program": "VASP 6.6.1", "values": {"formation energy": -0.393}, "volume_above_measured_percent": 20.6}, {"method": "vdW-DF3-opt2", "program": "VASP 6.6.1", "values": {"formation energy": -0.353}, "volume_above_measured_percent": 1.9}], "meta-GGAs": [{"method": "LAK", "program": "VASP 6.6.1", "values": {"formation energy": -0.526}, "volume_above_measured_percent": 16.5}, {"method": "MS2", "program": "VASP 6.6.1", "values": {"formation energy": -0.353}, "volume_above_measured_percent": -0.4}, {"method": "revTPSS", "program": "VASP 6.6.1", "notes": ["In our tests this functional took one or more elements, which it isn't run on, to energies that seem too low by over 0.1 eV per atom. A compound could do the same."], "values": {"formation energy": -0.37}, "volume_above_measured_percent": -0.4}, {"method": "r²SCAN", "program": "our DFT code", "values": {"formation energy": -0.494, "cohesive energy": 2.75}, "volume_above_measured_percent": 5.6, "vCPU_hours": 0.16, "longest_run": "Our DFT code, r²SCAN relaxation (8 atoms, 144 k-points, 5 steps): 59 s on 4 vCPUs (Intel Xeon)"}, {"method": "r²SCAN", "program": "VASP 6.6.1", "values": {"formation energy": -0.494, "cohesive energy": 2.75}, "volume_above_measured_percent": 5.7}, {"method": "r²SCAN", "program": "ABINIT 10.8.3", "values": {"formation energy": -0.497}, "volume_above_measured_percent": 5.6}, {"method": "r²SCAN+D3", "program": "our DFT code", "values": {"formation energy": -0.483}, "volume_above_measured_percent": 2.7, "vCPU_hours": 0.2, "longest_run": "Our DFT code, r²SCAN+D3 relaxation (8 atoms, 32 k-points, 13 steps): 71 s on 4 vCPUs (Intel Xeon)"}, {"method": "r²SCAN+D4", "program": "our DFT code", "values": {"formation energy": -0.494}, "volume_above_measured_percent": 4.5, "vCPU_hours": 0.19, "longest_run": "Our DFT code, r²SCAN+D4 relaxation (8 atoms, 144 k-points, 6 steps): 74 s on 4 vCPUs (Intel Xeon)"}, {"method": "r²SCAN+rVV10", "program": "our DFT code", "values": {"formation energy": -0.476, "cohesive energy": 2.98}, "volume_above_measured_percent": 1.6, "vCPU_hours": 0.55, "longest_run": "Our DFT code, r²SCAN+rVV10 relaxation (8 atoms, 4×4×4 k-mesh, 5 steps): 60 s on 4 vCPUs (Intel Xeon)"}, {"method": "SCAN", "program": "VASP 6.6.1", "values": {"formation energy": -0.406}, "volume_above_measured_percent": 3.9}, {"method": "r²SCAN+rVV10, corrected for spin–orbit coupling", "program": "our DFT code", "structure_from": "r²SCAN+rVV10", "spin_orbit_shift_from": {"formation energy": "r²SCAN+rVV10+SOC in our DFT code"}, "values": {"formation energy": -0.437}, "vCPU_hours": 0.16, "longest_run": "Our DFT code, r²SCAN+rVV10+SOC single point with band energies (8 atoms, 45 k-points, bands at 12 k-points): 35 s on 16 vCPUs (Intel Xeon)"}, {"method": "r²SCAN, corrected for spin–orbit coupling", "program": "our DFT code", "structure_from": "r²SCAN", "spin_orbit_shift_from": {"formation energy": "r²SCAN+SOC in our DFT code"}, "values": {"formation energy": -0.454}, "vCPU_hours": 0.053, "longest_run": "Our DFT code, r²SCAN+SOC single point with band energies (8 atoms, 3×3×3 k-mesh, bands at 10 k-points): 48 s on 4 vCPUs (AMD EPYC)"}], "hybrid functionals": [{"method": "B3LYP", "program": "our DFT code", "values": {"formation energy": -0.499}, "volume_above_measured_percent": 17.7, "vCPU_hours": 1.3, "longest_run": "Our DFT code, B3LYP relaxation (8 atoms, 3×3×3 k-mesh, 5 steps): 3.6 min on 16 vCPUs (Intel Xeon)"}, {"method": "HSE06", "program": "our DFT code", "values": {"formation energy": -0.469}, "volume_above_measured_percent": 5.4, "vCPU_hours": 1.5, "longest_run": "Our DFT code, HSE06 single point with band energies (8 atoms, 4×4×4 k-mesh, bands at 4 k-points): 2.4 min on 16 vCPUs (Intel Xeon)"}, {"method": "HSE06", "program": "VASP 6.6.1", "values": {"formation energy": -0.478}, "volume_above_measured_percent": 4.9}, {"method": "HSE06+D3", "program": "our DFT code", "values": {"formation energy": -0.438}, "volume_above_measured_percent": -4.9, "vCPU_hours": 1.4, "longest_run": "Our DFT code, HSE06+D3 relaxation (8 atoms, 3×3×3 k-mesh, 6 steps): 2.6 min on 16 vCPUs (Intel Xeon)"}, {"method": "HSEsol", "program": "our DFT code", "values": {"formation energy": -0.441}, "volume_above_measured_percent": -1.1, "vCPU_hours": 1.4, "longest_run": "Our DFT code, HSEsol relaxation (8 atoms, 3×3×3 k-mesh, 5 steps): 2.6 min on 16 vCPUs (AMD EPYC)"}, {"method": "PBE0", "program": "our DFT code", "values": {"formation energy": -0.492}, "volume_above_measured_percent": 5.2, "vCPU_hours": 0.75, "longest_run": "Our DFT code, PBE0 relaxation (8 atoms, 3×3×3 k-mesh, 4 steps): 77 s on 16 vCPUs (Intel Xeon)"}, {"method": "r²SCAN0", "program": "our DFT code", "values": {"formation energy": -0.575}, "volume_above_measured_percent": 4.9, "vCPU_hours": 1.2, "longest_run": "Our DFT code, r²SCAN0 relaxation (8 atoms, 3×3×3 k-mesh, 4 steps): 3.0 min on 16 vCPUs (Intel Xeon)"}, {"method": "r²SCANh", "program": "our DFT code", "values": {"formation energy": -0.528}, "volume_above_measured_percent": 5.4, "vCPU_hours": 1.5, "longest_run": "Our DFT code, r²SCANh relaxation (8 atoms, 3×3×3 k-mesh, 4 steps): 2.5 min on 16 vCPUs (Intel Xeon)"}, {"method": "HSE06, corrected for spin–orbit coupling", "program": "our DFT code", "structure_from": "HSE06", "spin_orbit_shift_from": {"formation energy": "r²SCAN+SOC in our DFT code"}, "values": {"formation energy": -0.429}, "vCPU_hours": 1.8, "longest_run": "Our DFT code, HSE06+SOC single point with band energies (8 atoms, 3×3×3 k-mesh, bands at 3 k-points): 3.3 min on 16 vCPUs (Intel Xeon)"}]}, "without_a_value": [{"methods": ["r²SCAN-L in VASP"], "why": "Our set-up doesn't run it."}, {"methods": ["OFR2 in VASP"], "why": "Our set-up doesn't run it."}], "notes_on_the_results": {"notes_on_several_methods": [{"methods": ["optB86b-vdW", "optB88-vdW", "rev-vdW-DF2", "vdW-DF-cx", "vdW-DF3-opt2"], "note": "These runs have the PAW file Te_sv_GW, which has Te's 4s, 4p and 4d shells in the valence, though most of our runs in VASP freeze those."}, {"methods": ["rVV10", "r²SCAN+D3", "r²SCAN+D4", "HSE06+D3"], "note": "Its formation energy is from hcp Tl (space group P6_3/mmc), fcc In (space group Fm-3m, not its usual form) and trigonal Te (space group P3_121)."}]}}